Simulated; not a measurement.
{"formula": "Cs3NaHg2H8", "space_group": "P-3m1", "property": "relaxed structure and formation energy", "method": {"name": "r²SCAN", "program": "our DFT code", "known_error": "On compounds other than oxides and halides in our tests, it missed measured formation enthalpies by 0.06 eV per atom and volumes by 1.6% on average. Its competing phases and elements may have used any of our builds. Put on one zero, their energies agreed within 0.13 meV per atom in nine of ten, but about one magnetic run in fifty ended in another state."}, "notes": ["A learned potential took the relaxation's first steps, and DFT finished it. No distortion of lower symmetry was looked for, except any that an order of spins or orbitals brings, so the crystal may be unstable against one.", "The values with spin–orbit coupling rest on a further run, with no atom moved. All the others leave it out. In our tests on six compounds, our DFT code and VASP differed by 0.01 eV per atom on average in the coupling's effect on the formation energy.", "The hull is built from a list of measured and predicted phases of these elements, in the same method. Most of those were relaxed by a learned potential and then loosely by DFT, which in a few left the potential's cell as it was.", "The formation energy leaves out zero-point energy, which matters with so much hydrogen.", "A label such as Cs1 counts that element's sites, in the structure's order.", "The formation energy is relative to bcc Cs, bcc Na, solid Hg and H₂ molecules.", "Our list of phases has no other structure of this formula, so none was compared.", "The gap in r²SCAN is typically 20 to 30% too narrow, by our tests."], "structure": {"cell": {"a": 6.351, "c": 8.488}, "sites": [["Cs", "1a", 0, 0, 0], ["Cs", "2d", "1/3", "2/3", 0.3169], ["Na", "1b", 0, 0, 0.5], ["Hg", "2d", "1/3", "2/3", 0.7555], ["H", "2d", "1/3", "2/3", 0.9602], ["H", "6i", 0.1807, 0.8193, 0.6658]], "relaxed_in": "r²SCAN", "before_relaxation": {"source": "a calculated one from the Alexandria database", "space_group": "P-3m1", "cell": {"a": 6.347, "c": 8.45}, "sites": [["Cs", "1a", 0, 0, 0], ["Cs", "2d", "1/3", "2/3", 0.3189], ["Na", "1b", 0, 0, 0.5], ["Hg", "2d", "1/3", "2/3", 0.7589], ["H", "2d", "1/3", "2/3", 0.9669], ["H", "6i", 0.1785, 0.8215, 0.6688]]}}, "values": {"formation_energy_eV_per_atom": -0.176, "energy_above_hull_meV_per_atom": 29, "cohesive_energy_eV_per_atom": 1.8, "band_gap_eV": 3.39, "gap_is_direct": false, "least_direct_gap_eV": 3.45, "density_g_per_cm3": 4.65, "volume_Å3_per_atom": 21.18, "magnetic_order": "none", "formation_energy_with_spin_orbit_eV_per_atom": -0.194, "band_gap_with_spin_orbit_eV": 3.37, "least_direct_gap_with_spin_orbit_eV": 3.42, "dimensions_of_bonding": 3, "is_polar": false, "nearest_neighbours_Å": {"Hg–H": 1.74, "Na–H": 2.44, "Cs–H": 3.03}, "neighbours": {"Cs1": "12 H (6 at 3.46 and 6 at 3.68 Å)", "Cs2": "10 H (1 at 3.03, 6 at 3.18 and 3 at 3.40 Å)", "Na": "6 H at 2.44 Å [NaH₆ octahedron]", "Hg": "4 H (1 at 1.74 and 3 at 1.84 Å) [HgH₄ tetrahedron, angles 104 to 114°]", "H1": "1 Hg at 1.74 Å and 4 Cs (1 at 3.03 and 3 at 3.68 Å)", "H2": "1 Hg at 1.84 Å, 1 Na at 2.44 Å and 4 Cs (2 at 3.18, 1 at 3.40 and 1 at 3.46 Å)"}, "shortest_distances_of_other_pairs_Å": {"Cs–Hg": 3.72, "Cs–Na": 3.98}, "lowest_mixture_of_other_formulas": [{"formula": "Cs2HgH4", "space_group": "Pnma", "share_of_atoms": 0.712, "formation_energy_eV_per_atom": -0.211, "structure_is_by_analogy": true}, {"formula": "NaH", "space_group": "Fm-3m", "share_of_atoms": 0.143, "formation_energy_eV_per_atom": -0.288, "structure_is_from": "the Materials Project"}, {"formula": "H2", "share_of_atoms": 0.093}, {"formula": "Cs5Hg19", "space_group": "I4/m", "share_of_atoms": 0.052, "formation_energy_eV_per_atom": -0.252, "structure_is_from": "the Materials Project"}], "energy_above_that_mixture_meV_per_atom": 29}, "notes_on_the_results": {"notes": ["Through its 6 H, Na shares corners with 6 Hg. Through its 4 H, Hg shares corners with 3 Na. That count leaves out Cs.", "No moments survive from a start with parallel spins.", "The band gap is indirect, from L to Γ. The least direct gap lies at Γ."]}, "run_times": {"relaxation_and_ground_state": ["The learned potential PET-MAD, first guess at the structure, which DFT may not use (14 atoms): 15 s on 4 vCPUs (Intel Xeon).", "Our DFT code, r²SCAN single point, 3 runs (14 atoms): from 9 s (18 k-points) to 16 s (144 k-points) on 4 vCPUs (Intel Xeon), summing to 40 s.", "Our DFT code, r²SCAN relaxation (14 atoms, 36 k-points, 5 steps): 15 s on 4 vCPUs (Intel Xeon).", "Our DFT code, r²SCAN single point with band energies, 2 runs (14 atoms, 36 k-points): 15 s (bands at 46 k-points) and 17 s (bands at 34 k-points) on 4 vCPUs (Intel Xeon).", "Our DFT code, r²SCAN+SOC single point with band energies (14 atoms, 18 k-points, bands at 10 k-points): 11 s on 16 vCPUs (Intel Xeon).", "Together these used 9.7 vCPU-minutes."]}}